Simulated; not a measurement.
{"material": "LaGa₂ on GaN(000-1)", "family": "contacts to nitride semiconductors", "design": {"semiconductor": "GaN", "face": "(000-1)", "contact": "LaGa2"}, "name": "LaGa₂ on GaN(000-1)", "semiconductor": "GaN", "semiconductor_face": "(000-1)", "contact": "LaGa2", "contact_structure": "relaxed from COD 8101139", "contact_space_group": "P6/mmm", "spin": "none, so any magnetic order is left out", "terminating_element": null, "segregated_element": null, "method": "Periodic cells of alternating semiconductor and contact, each with two interfaces and its own orientation of the contact, which takes the strain. The learned potential PET-MAD chose each cell's endings and arrangement. Our DFT code then relaxed all but the semiconductor's middle in r²SCAN (PAW, 480 eV). A barrier joins r²SCAN's Fermi level to the bulk's HSE06 band edges through the electrostatic potential in that middle, with spin–orbit coupling in the valence edge. It is the named face's, and the interface energy is the mean of that face's and the opposite one's. The interface energy is against the bulk semiconductor and the strained contact, whose strain energy is the learned potential's, at the chemical potentials given, which are in the middle of any range that is left free, and against the pure element for any added atoms. That with no reservoir has each cell at the potentials that favour it least, of those that the two crystals allow. A relaxation has settled once its forces are under 0.12 eV/Å and the next step promises under 0.03 eV, or once they are under 0.35 eV/Å and two steps have gained under 0.03 eV.", "check_against_measurements": {"summary": "This method failed its comparison with measurements on such contacts. Against published electron barriers of 13 contacts on GaN and AlN, it was 1.16 eV off (root mean square), though studies of n-type and p-type layers differ by more than that among themselves. Within one study, the difference between two contacts was 1.00 eV off, which is worse than the 0.42 eV of predicting none. AlGaN₂, BN, most compounds and interface energies are unchecked. That comparison came before the search was made to favour stoichiometric faces, and a rerun of most of its cases was still worse than predicting none. The calculated gaps of GaN and AlN are 3.15 and 5.61 eV, against a measured 3.43 (Liu et al., MRS Proceedings) and 6.02 (Physical Review B 82, 075208, 2010). So these values are this method's, and aren't known to be a real contact's.", "properties": {}}, "notes": ["with one cell, the barrier is that of the arrangement found, and another search could give a different one", "on this polar face the barrier is rough, as the potential's slope in the semiconductor's middle is followed in a straight line to the face", "every interface is clean and at 0 K; the search lets the outer 3 to 4 Å of each crystal mix, which for a reactive metal can take up most or all of the contact, as that may be only 11 Å thick", "the search is short and can miss the lowest arrangement, and the barriers have no image lowering or band bending", "the k-mesh is shifted to leave out the zone's centre, so states at a band's very edge aren't sampled; a negative barrier means that the Fermi level lies in the band, and its size is rough", "VASP supplied the band edges' small steps from the k-mesh to the true extrema, and the spin–orbit shift", "in choosing the cells, any more or less N than a stoichiometric face has was priced at whichever end of the semiconductor's range of chemical potentials favours it least", "the search could add or remove outer atoms, so the element that meets the contact needn't be the one that usually ends this face"], "electron_barrier_eV": 0.92, "hole_barrier_eV": 2.23, "hse06_band_gap_eV": 3.15, "interface_energy_J_per_m2": 0.74, "interface_energy_with_no_reservoir_J_per_m2": 1.54, "values_are": "means over the cells", "cells_without_a_result": 0, "barrier_standard_error_eV": 0.27, "barrier_standard_error_is": "from the 0.27 eV by which such a contact's cells usually scatter", "chemical_potentials_against_the_elements_eV": {"Ga": -0.62, "N": -0.69, "La": -1.23}, "cells": [{"contact_face": "(0001)", "contact_strains_percent": [-1.8, -1.8], "area_angstrom2": 61.6, "formula": "Ga80La16N58", "electron_barrier_eV": 0.92, "hole_barrier_eV": 2.23, "interface_energy_J_per_m2": 0.74, "rough_electron_barrier_at_the_opposite_face_eV": 0.48, "depth_of_the_deepest_atom_whose_bonding_differs_from_the_bulks_angstrom": 5.1, "k_mesh": [4, 4, 1], "largest_force_eV_per_angstrom": 0.076, "relaxation_settled": true, "thickest_mixed_layer_angstrom": 0.0, "contact_atoms": 40, "contact_atoms_over_3.6_angstrom_from_the_semiconductors": 30, "structure_from_the_learned_potential": {"lattice_angstrom": [[6.377, 5.523, 0.0], [-7.971, 2.761, 0.0], [-4.316, -2.486, 37.403]], "species": ["Ga", "Ga", "Ga", "Ga", "Ga", "Ga", "Ga", "Ga", "La", "La", "La", "La", "N", "N", "Ga", "Ga", "N", "Ga", "N", "N", "N", "N", "N", "Ga", "N", "Ga", "Ga", "Ga", "Ga", "Ga", "Ga", "Ga", "Ga", "Ga", "Ga", "N", "N", "N", "N", "N", "N", "N", "Ga", "Ga", "Ga", "Ga", "Ga", "Ga", "Ga", "N", "N", "N", "N", "N", "N", "N", "Ga", "Ga", "Ga", "Ga", "Ga", "Ga", "Ga", "N", "N", "N", "N", "N", "N", "N", "Ga", "Ga", "Ga", "Ga", "Ga", "Ga", "Ga", "N", "N", "N", "N", "N", "N", "N", "Ga", "Ga", "Ga", "Ga", "Ga", "Ga", "Ga", "N", "N", "N", "N", "N", "N", "N", "Ga", "Ga", "Ga", "Ga", "Ga", "Ga", "Ga", "N", "N", "N", "N", "N", "N", "N", "Ga", "Ga", "Ga", "Ga", "Ga", "Ga", "Ga", "N", "N", "N", "N", "N", "N", "N", "La", "La", "La", "La", "Ga", "Ga", "Ga", "Ga", "Ga", "Ga", "Ga", "Ga", "La", "La", "La", "La", "Ga", "Ga", "Ga", "Ga", "Ga", "Ga", "Ga", "Ga", "La", "La", "La", "La"], "cartesian_positions_angstrom": [[-0.407, 3.972, -13.54], [-2.806, 3.526, -13.566], [-1.251, 8.117, -13.211], [2.78, 6.733, -13.262], [-4.397, 5.388, -13.236], [1.176, 2.119, -13.398], [4.37, 4.904, -13.473], [0.366, 6.285, -13.371], [-5.089, 3.084, -11.156], [1.965, 4.517, -10.901], [-1.898, 5.39, -10.856], [-1.384, 1.872, -10.667], [-3.137, 3.572, -10.093], [-0.186, 3.887, -10.118], [1.113, 6.693, -8.591], [-3.278, 3.634, -8.172], [3.744, 5.236, -9.382], [-0.081, 3.714, -8.194], [-3.253, 5.51, -7.483], [-4.898, 2.797, -7.517], [-0.071, 0.082, -7.404], [1.59, 2.918, -7.536], [-1.673, 2.66, -7.538], [3.22, 3.968, -7.897], [-0.052, 5.535, -7.454], [-6.499, 3.812, -8.329], [-1.922, 0.682, -7.76], [-1.664, 6.504, -7.612], [-4.805, 2.735, -5.565], [-3.23, 5.483, -5.452], [-1.605, 2.754, -5.532], [0.049, 5.511, -5.481], [0.009, 0.06, -5.428], [1.591, 2.777, -5.541], [3.221, 5.507, -5.592], [-6.355, 3.704, -4.881], [3.178, 3.674, -4.865], [-3.204, 3.651, -4.894], [-1.597, 6.442, -4.917], [-1.594, 0.938, -4.843], [-0.011, 3.673, -4.896], [1.626, 6.431, -4.889], [-6.377, 3.682, -2.917], [3.188, 3.682, -2.917], [-3.188, 3.682, -2.917], [-1.594, 6.443, -2.917], [-1.594, 0.92, -2.917], [0.0, 3.682, -2.917], [1.594, 6.443, -2.917], [-4.783, 2.761, -2.277], [-3.188, 5.522, -2.277], [-1.594, 2.761, -2.277], [0.0, 5.522, -2.277], [0.0, 0.0, -2.277], [1.594, 2.761, -2.277], [3.188, 5.522, -2.277], [-4.783, 2.761, -0.32], [-3.188, 5.522, -0.32], [-1.594, 2.761, -0.32], [0.0, 5.522, -0.32], [0.0, 0.0, -0.32], [1.594, 2.761, -0.32], [3.188, 5.522, -0.32], [-6.377, 3.682, 0.32], [3.188, 3.682, 0.32], [-3.188, 3.682, 0.32], [-1.594, 6.443, 0.32], [-1.594, 0.92, 0.32], [0.0, 3.682, 0.32], [1.594, 6.443, 0.32], [-6.377, 3.682, 2.277], [3.188, 3.682, 2.277], [-3.188, 3.682, 2.277], [-1.594, 6.443, 2.277], [-1.594, 0.92, 2.277], [0.0, 3.682, 2.277], [1.594, 6.443, 2.277], [-4.783, 2.761, 2.917], [-3.188, 5.522, 2.917], [-1.594, 2.761, 2.917], [0.0, 5.522, 2.917], [0.0, 0.0, 2.917], [1.594, 2.761, 2.917], [3.188, 5.522, 2.917], [-4.788, 2.762, 4.865], [-3.19, 5.527, 4.863], [-1.591, 2.762, 4.865], [0.004, 5.526, 4.864], [0.002, 0.008, 4.868], [1.597, 2.76, 4.867], [3.189, 5.527, 4.863], [-6.376, 3.683, 5.529], [3.187, 3.688, 5.51], [-3.191, 3.68, 5.495], [-1.594, 6.446, 5.499], [-1.598, 0.921, 5.516], [0.004, 3.686, 5.508], [1.597, 6.444, 5.518], [-3.194, 3.668, 7.429], [-1.596, 6.458, 7.436], [0.016, 3.693, 7.451], [3.175, 3.695, 7.452], [1.603, 6.447, 7.464], [-1.601, 0.917, 7.464], [-6.375, 3.682, 7.488], [-3.195, 5.514, 8.052], [-1.587, 2.774, 8.069], [-0.006, 5.542, 8.093], [6.364, 5.521, 8.104], [1.6, 2.771, 8.114], [-4.768, 2.755, 8.124], [3.182, 5.523, 8.143], [-3.209, 5.462, 9.951], [-1.532, 2.816, 9.984], [-0.054, 5.593, 10.019], [-4.744, 2.74, 10.074], [6.331, 5.522, 10.054], [1.617, 2.763, 10.066], [3.19, 5.51, 10.103], [-6.381, 3.667, 10.634], [0.022, 3.726, 10.714], [-1.652, 6.446, 10.75], [-1.595, 0.962, 10.738], [-3.154, 3.672, 10.792], [3.205, 3.663, 10.809], [1.579, 6.439, 10.864], [0.991, 4.713, 12.681], [-2.468, 2.044, 12.692], [-3.129, 6.142, 12.737], [-6.329, 3.227, 12.91], [0.028, 2.386, 14.809], [3.262, 5.18, 14.873], [-0.717, 6.504, 14.908], [-3.954, 3.821, 14.93], [-1.543, 4.226, 15.119], [5.649, 5.601, 15.162], [2.409, 2.88, 15.152], [1.67, 7.014, 15.213], [-6.326, 3.336, 17.308], [-2.323, 1.949, 17.277], [-3.132, 6.09, 17.278], [0.855, 4.705, 17.273], [1.647, 7.01, 19.684], [5.631, 5.625, 19.69], [-1.544, 4.251, 19.686], [2.449, 2.87, 19.685], [-3.931, 3.787, 19.403], [0.051, 2.41, 19.407], [-0.742, 6.549, 19.407], [3.242, 5.173, 19.404], [-6.326, 3.36, 21.803], [-2.321, 1.955, 21.826], [-3.136, 6.089, 21.801], [0.855, 4.695, 21.811]]}, "structure_relaxed_in_r2scan": {"lattice_angstrom": [[6.377, 5.523, 0.0], [-7.971, 2.761, 0.0], [-4.368, -2.515, 37.504]], "species": ["Ga", "Ga", "Ga", "Ga", "Ga", "Ga", "Ga", "Ga", "La", "La", "La", "La", "N", "N", "Ga", "Ga", "N", "Ga", "N", "N", "N", "N", "N", "Ga", "N", "Ga", "Ga", "Ga", "Ga", "Ga", "Ga", "Ga", "Ga", "Ga", "Ga", "N", "N", "N", "N", "N", "N", "N", "Ga", "Ga", "Ga", "Ga", "Ga", "Ga", "Ga", "N", "N", "N", "N", "N", "N", "N", "Ga", "Ga", "Ga", "Ga", "Ga", "Ga", "Ga", "N", "N", "N", "N", "N", "N", "N", "Ga", "Ga", "Ga", "Ga", "Ga", "Ga", "Ga", "N", "N", "N", "N", "N", "N", "N", "Ga", "Ga", "Ga", "Ga", "Ga", "Ga", "Ga", "N", "N", "N", "N", "N", "N", "N", "Ga", "Ga", "Ga", "Ga", "Ga", "Ga", "Ga", "N", "N", "N", "N", "N", "N", "N", "Ga", "Ga", "Ga", "Ga", "Ga", "Ga", "Ga", "N", "N", "N", "N", "N", "N", "N", "La", "La", "La", "La", "Ga", "Ga", "Ga", "Ga", "Ga", "Ga", "Ga", "Ga", "La", "La", "La", "La", "Ga", "Ga", "Ga", "Ga", "Ga", "Ga", "Ga", "Ga", "La", "La", "La", "La"], "cartesian_positions_angstrom": [[-0.365, 3.993, -13.501], [-2.745, 3.539, -13.532], [-1.186, 8.143, -13.322], [2.833, 6.744, -13.363], [-4.352, 5.402, -13.358], [1.222, 2.153, -13.389], [4.431, 4.92, -13.349], [0.425, 6.297, -13.358], [-5.05, 3.111, -11.176], [1.974, 4.525, -10.968], [-1.814, 5.427, -10.868], [-1.286, 1.922, -10.754], [-3.086, 3.607, -10.124], [-0.114, 3.857, -10.112], [1.078, 6.706, -8.643], [-3.273, 3.628, -8.212], [3.576, 5.272, -9.277], [-0.074, 3.7, -8.197], [-3.251, 5.513, -7.485], [-4.89, 2.78, -7.537], [-0.104, 0.08, -7.402], [1.582, 2.898, -7.507], [-1.683, 2.668, -7.527], [3.192, 3.897, -7.931], [-0.059, 5.53, -7.462], [-6.529, 3.791, -8.392], [-1.953, 0.696, -7.749], [-1.659, 6.513, -7.645], [-4.806, 2.737, -5.595], [-3.226, 5.486, -5.465], [-1.608, 2.761, -5.536], [0.043, 5.512, -5.494], [0.004, 0.058, -5.442], [1.589, 2.768, -5.54], [3.22, 5.521, -5.573], [-6.357, 3.696, -4.876], [3.18, 3.678, -4.859], [-3.207, 3.656, -4.89], [-1.598, 6.443, -4.901], [-1.588, 0.95, -4.824], [-0.01, 3.675, -4.887], [1.617, 6.436, -4.884], [-6.377, 3.682, -2.917], [3.188, 3.682, -2.917], [-3.188, 3.682, -2.917], [-1.594, 6.443, -2.917], [-1.594, 0.92, -2.917], [0.0, 3.682, -2.917], [1.594, 6.443, -2.917], [-4.783, 2.761, -2.277], [-3.188, 5.522, -2.277], [-1.594, 2.761, -2.277], [0.0, 5.522, -2.277], [0.0, 0.0, -2.277], [1.594, 2.761, -2.277], [3.188, 5.522, -2.277], [-4.783, 2.761, -0.32], [-3.188, 5.522, -0.32], [-1.594, 2.761, -0.32], [0.0, 5.522, -0.32], [0.0, 0.0, -0.32], [1.594, 2.761, -0.32], [3.188, 5.522, -0.32], [-6.377, 3.682, 0.32], [3.188, 3.682, 0.32], [-3.188, 3.682, 0.32], [-1.594, 6.443, 0.32], [-1.594, 0.92, 0.32], [0.0, 3.682, 0.32], [1.594, 6.443, 0.32], [-6.377, 3.682, 2.277], [3.188, 3.682, 2.277], [-3.188, 3.682, 2.277], [-1.594, 6.443, 2.277], [-1.594, 0.92, 2.277], [0.0, 3.682, 2.277], [1.594, 6.443, 2.277], [-4.783, 2.761, 2.917], [-3.188, 5.522, 2.917], [-1.594, 2.761, 2.917], [0.0, 5.522, 2.917], [0.0, 0.0, 2.917], [1.594, 2.761, 2.917], [3.188, 5.522, 2.917], [-4.788, 2.759, 4.872], [-3.19, 5.524, 4.869], [-1.591, 2.759, 4.872], [0.003, 5.522, 4.87], [0.001, 0.004, 4.875], [1.596, 2.757, 4.874], [3.189, 5.524, 4.87], [-6.376, 3.68, 5.521], [3.188, 3.685, 5.505], [-3.19, 3.679, 5.492], [-1.594, 6.443, 5.497], [-1.597, 0.92, 5.511], [0.004, 3.684, 5.505], [1.596, 6.442, 5.51], [-3.193, 3.666, 7.436], [-1.595, 6.453, 7.445], [0.016, 3.688, 7.46], [3.176, 3.691, 7.459], [1.603, 6.442, 7.468], [-1.601, 0.914, 7.472], [-6.375, 3.678, 7.492], [-3.193, 5.512, 8.052], [-1.588, 2.771, 8.066], [-0.004, 5.536, 8.089], [6.366, 5.517, 8.095], [1.6, 2.765, 8.104], [-4.768, 2.751, 8.108], [3.184, 5.518, 8.128], [-3.207, 5.462, 9.965], [-1.54, 2.811, 9.999], [-0.049, 5.582, 10.032], [-4.743, 2.733, 10.076], [6.33, 5.513, 10.064], [1.613, 2.757, 10.079], [3.189, 5.504, 10.114], [-6.378, 3.656, 10.63], [0.022, 3.717, 10.711], [-1.648, 6.438, 10.745], [-1.597, 0.961, 10.721], [-3.16, 3.671, 10.776], [3.205, 3.658, 10.792], [1.586, 6.433, 10.838], [0.978, 4.713, 12.726], [-2.474, 2.026, 12.733], [-3.132, 6.114, 12.78], [-6.338, 3.261, 12.92], [0.029, 2.397, 14.973], [3.258, 5.176, 14.96], [-0.732, 6.525, 15.046], [-3.947, 3.811, 15.061], [-1.542, 4.242, 15.019], [5.639, 5.616, 15.123], [2.42, 2.876, 15.112], [1.662, 7.014, 15.156], [-6.326, 3.331, 17.361], [-2.34, 1.94, 17.338], [-3.136, 6.09, 17.338], [0.838, 4.705, 17.336], [1.644, 7.008, 19.616], [5.62, 5.623, 19.622], [-1.551, 4.249, 19.604], [2.44, 2.866, 19.6], [-3.934, 3.788, 19.59], [0.045, 2.405, 19.6], [-0.75, 6.548, 19.59], [3.239, 5.168, 19.588], [-6.335, 3.342, 21.879], [-2.332, 1.951, 21.89], [-3.152, 6.079, 21.906], [0.845, 4.695, 21.876]]}}], "notes_on_the_results": {"notes": ["the search could add or remove atoms at the chemical potentials given, as if from a reservoir, and the interface energy includes what that gained; had the two crystals been their only source, with pure elements left over, the same cells would give 1.54 J/m², or less if those elements reacted in turn"]}, "run_times": ["structure search with the learned potential PET-MAD, 2 runs (154 to 184 atoms): 440 to 544 s each on 16 vCPUs (Intel Xeon).", "r²SCAN relaxation in our DFT code (154 atoms): 339 s on 16 vCPUs (AMD EPYC).", "r²SCAN single point in our DFT code (154 atoms): 1,077 s on 16 vCPUs (AMD EPYC)."]}